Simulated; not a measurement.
{"formula": "Cs2KPuI6", "space_group": "Fm-3m", "property": "magnetic ground state among collinear orders", "method": {"name": "r²SCAN+rVV10", "program": "dft", "known_error": "On compounds of Ce, Yb and the actinides in our tests, it told rightly whether a magnet has a net moment or is an antiferromagnet in 29 of 41, and gave moments to 30 of 43 that have no magnetic order."}, "notes": ["The moments are spins alone, and a site's is that within a sphere whose radius is about 0.4 of its atom's shortest bond.", "A partly filled 5f shell has several states in r²SCAN, and a calculation can end in one that is up to 0.1 eV per atom above the lowest, with another gap and another ranking of the magnetic orders.", "The moments on plutonium are the spins alone, without the orbital moment, which opposes the spin and is usually as large or larger. The real moments on plutonium, and their order, may be quite different, or they may vanish. With five 5f electrons plutonium's real moment is about 1 μB at most, and with six it is zero, so a larger spin here doesn't mean a larger real moment.", "r²SCAN puts the filled 5f levels of plutonium too high and the empty ones too low, so the real gap may be much wider than r²SCAN's, as it was by 1.5 to 2 eV in our tests of three dioxides."], "caution": "Some of these results are doubtful; see the notes after them.", "structure": {"cell": {"a": 12.646}, "sites": [["Cs", "8c", 0.25, 0.25, 0.25], ["K", "4a", 0, 0, 0], ["Pu", "4b", 0.5, 0.5, 0.5], ["I", "24e", 0.2582, 0, 0]], "relaxed_in": "r²SCAN+rVV10", "starting_structure": "a guess, made by putting other elements into another crystal's structure, and relaxing or resizing it with learned potentials"}, "values": {"magnetic_order": "antiferromagnetic", "net_moment_μB_per_formula_unit": 0.0, "site_moments_μB": {"Pu": [4.9, -4.9]}}, "ground_state": {"method": "r²SCAN+rVV10", "program": "dft", "energy_above_hull_meV_per_atom": 51}, "notes_on_the_results": {"notes": ["By their coarse meshes of k-points, the list's energies can be several meV off.", "Spins are opposed in 2/3 of the Pu–Pu pairs at 8.94 Å and in none at 12.65 Å. The spins form alternating (100) layers, 6.3 Å apart. With its spins parallel, the net moment is 5.00 μB per formula unit, which counts the spin outside the spheres too.", "This is the lowest state found from ten collinear starts. The list's distances and energies, per Pu, are from rougher runs with fewer k-points, on one structure close to the final one. With the full k-points, this state lies 12.4 meV per Pu below parallel spins. In the list, the state at +419 is a metal.", "This order ends lower than in the list, after a relaxation that strains the crystal by up to 1.4%.", "The starting structure's symmetry leaves electrons in a partly filled degenerate level, so strains that split it were tried too, and led to this state. Parallel spins weren't found with the same distortion, so the small difference between the two may hold more than a coupling of the spins.", "Spin–orbit coupling, which the search of orders leaves out, splits an f shell's levels by itself, so the real crystal may gain nothing by distorting.", "Its bands and formation energy have no values with spin–orbit coupling, since the further runs for that didn't find the crystal's gap again, even without the coupling.", "The sizes of their spin moments in μB with the coupling, and in brackets without it, are: Pu 4.72 (4.87)."]}}